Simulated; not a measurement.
{"formula": "Ag4HgGe2S7", "space_group": "Cc", "property": "Seebeck coefficient against doping and temperature", "of": {"carriers": "electrons"}, "method": {"name": "Boltzmann equation at a constant relaxation time, on r²SCAN's bands with spin–orbit coupling", "program": "The DFT code and BoltzTraP2 26.3.1", "known_error": "In our tests on 18 doped crystals with gaps under 1 eV in r²SCAN, it missed 76 measured coefficients by 24 μV/K in the median, and nine in ten by under 100. Our checks add no k-points between the lines that a note describes, so a value can occasionally be off by several times what they show, above all where many bands cross near an edge, as in a supercell."}, "notes": ["Each mass is that of one parabolic band with as many electrons and the same conductivity or Seebeck coefficient. Those are of the electrons alone, and count the undoped crystal's own among them.", "The values without an axis are for grains of all orientations side by side. In so low a symmetry the axes are the conductivity's principal ones, which are found anew at each doping and temperature.", "While one sign of carrier conducts, the coefficient depends on how the relaxation time changes with energy, and not on its length. The second set of values has scattering in proportion to the density of states, which in doped crystals missed measurements by more, nearly always falling short, and sometimes had the wrong sign.", "The highest power factor is sought among the dopings of 10¹⁷ to 10²¹ per cm³ that give the coefficient the carriers' own sign, and leave the Fermi level within 0.5 eV of the gap.", "Doping only moves the Fermi level in the static crystal's bands, which is crude at 10²¹ per cm³. Phonon drag and polarons are left out, and whether the crystal can be so doped or so heated isn't calculated.", "The remaining notes are on the crystal's structure and ground state.", "r²SCAN puts Cu's and Ag's filled d levels too high, so such a compound's gap is typically 0.6 to 1.1 eV too narrow, and can close."], "caution": "Some of these results are doubtful; see the notes after them.", "values": {"net_doping_per_cm3": [1e+18, 1e+19, 1e+20, 1e+21], "seebeck_coefficient_microvolt_per_K": {"300 K": [-268, -105, -30, null], "600 K": [-362, -179, -59, null], "900 K": [-412, -231, -87, null]}, "seebeck_coefficient_with_scattering_by_density_of_states_microvolt_per_K": {"300 K": [-217, -63, -4, null], "600 K": [-302, -121, -12, null], "900 K": [-349, -165, -25, null]}, "seebeck_coefficient_by_axis_microvolt_per_K": {"best conducting": {"300 K": [-268, -105, -30, null], "600 K": [-362, -179, -60, null], "900 K": [-415, -232, -89, null]}, "second": {"300 K": [-268, -105, -30, null], "600 K": [-362, -178, -59, null], "900 K": [-410, -231, -86, null]}, "third": {"300 K": [-268, -105, -29, null], "600 K": [-362, -179, -58, null], "900 K": [-411, -230, -86, null]}}, "conductivity_over_relaxation_time_1e18_per_ohm_m_s": {"300 K": [0.15, 1.4, 9.4, null], "600 K": [0.14, 1.3, 9.1, null], "900 K": [0.13, 1.2, 8.5, null]}, "conductivity_over_relaxation_time_by_axis_1e18_per_ohm_m_s": {"best conducting": {"300 K": [0.18, 1.7, 11, null], "600 K": [0.16, 1.5, 11, null], "900 K": [0.15, 1.4, 10, null]}, "second": {"300 K": [0.14, 1.3, 8.5, null], "600 K": [0.12, 1.2, 8.2, null], "900 K": [0.12, 1.0, 7.6, null]}, "third": {"300 K": [0.14, 1.3, 8.4, null], "600 K": [0.12, 1.2, 8.1, null], "900 K": [0.12, 1.0, 7.6, null]}}, "undoped_seebeck_coefficient_microvolt_per_K": {"600 K": -661, "900 K": -468}, "undoped_seebeck_coefficient_with_scattering_by_density_of_states_microvolt_per_K": {"600 K": -734, "900 K": -471}, "undoped_seebeck_coefficient_by_axis_microvolt_per_K": {"best conducting": {"600 K": -718, "900 K": -497}, "second": {"600 K": -608, "900 K": -446}, "third": {"600 K": -643, "900 K": -454}}, "undoped_conductivity_over_relaxation_time_1e18_per_ohm_m_s": {"600 K": 0.00092, "900 K": 0.032}, "undoped_conductivity_over_relaxation_time_by_axis_1e18_per_ohm_m_s": {"best conducting": {"600 K": 0.0011, "900 K": 0.038}, "second": {"600 K": 0.00086, "900 K": 0.029}, "third": {"600 K": 0.00085, "900 K": 0.029}}, "undoped_carriers_of_each_sign_per_cm3": {"600 K": 6200000000000000.0, "900 K": 2.5e+17}, "fermi_level_above_the_conduction_band_bottom_eV": {"300 K": [-0.01, 0.09, 0.34, null], "600 K": [-0.09, 0.06, 0.33, null], "900 K": [-0.18, 0.01, 0.31, null]}, "conductivity_mass_in_electron_masses": {"300 K": [0.18, 0.2, 0.3, null], "600 K": [0.21, 0.22, 0.31, null], "900 K": [0.23, 0.24, 0.33, null]}, "seebeck_mass_in_electron_masses": {"300 K": [0.17, 0.18, 0.21, null], "600 K": [0.18, 0.18, 0.22, null], "900 K": [0.19, 0.19, 0.22, null]}, "highest_power_factor_over_relaxation_time_1e10_W_per_m_K2_s": {"300 K": 1.6, "600 K": 4.3, "900 K": 7.5}, "doping_at_that_power_factor_per_cm3": {"300 K": 6e+18, "600 K": 2e+19, "900 K": 4e+19}, "seebeck_coefficient_at_that_power_factor_microvolt_per_K": {"300 K": -132, "600 K": -138, "900 K": -142}, "gap_of_these_bands_eV": 0.91}, "structure": {"cell": {"a": 17.621, "b": 6.818, "c": 10.585, "beta": 92.79}, "sites": [["Ag", "4a", 0, 0.1067, 0], ["Ag", "4a", 0.0644, 0.2815, 0.3645], ["Ag", "4a", 0.2144, 0.3136, 0.0716], ["Ag", "4a", 0.2775, 0.1711, 0.4555], ["Hg", "4a", 0.4293, 0.1648, 0.186], ["Ge", "4a", 0.1385, 0.179, 0.7119], ["Ge", "4a", 0.3487, 0.3291, 0.7844], ["S", "4a", 0.0495, 0.3299, 0.8215], ["S", "4a", 0.1074, 0.1254, 0.1683], ["S", "4a", 0.1638, 0.3384, 0.5404], ["S", "4a", 0.2439, 0.1703, 0.8556], ["S", "4a", 0.3147, 0.3594, 0.2522], ["S", "4a", 0.3902, 0.1855, 0.6122], ["S", "4a", 0.4342, 0.2882, 0.9418]], "relaxed_in": "r²SCAN", "starting_structure": "a calculated one from the Materials Project"}, "ground_state": {"method": "r²SCAN", "program": "dft", "energy_above_hull_meV_per_atom": 3, "magnetic_order": "none"}, "notes_on_the_results": {"notes": ["The bands have a gap of 0.91 eV, against a gap of 0.92 eV without spin–orbit coupling.", "Within 0.3 eV of their bottom, the conduction bands have minima at Γ (one valley).", "The sums count the calculated bands' states within 1.2 eV of the band edges, with BoltzTraP2's limit on the Fermi function's argument (fd._FD_XMAX) set to 60. For the second set, our script finds the mean squared velocity at each energy in bins of 0.005 meV, on up to eight randomly shifted k-meshes.", "BoltzTraP2 interpolated the bands from 312 k-points that symmetry leaves distinct, and misses further points near the edges by about 2 meV. The crystal's lattice planes lie up to 10.6 Å apart, so each k-point near a band edge was put on a line of 12 across the zone, at right angles to those planes. As a check, the sums were repeated with lines of half as many, and with a Fourier series that is smoother from one line to the next, each time with other random shifts. That changes the given tables of Seebeck coefficients and conductivities by 3% or less, with a coefficient's size taken as at least 86 μV/K and at most 500.", "The undoped values hang on the gap, and the coefficient above all on the assumption that electrons and holes have the same relaxation time. At 600 K they hold only for a perfect crystal, since a real one's defects can outnumber so few carriers. At 300 K so few carriers cross the gap that they aren't given.", "A null Seebeck coefficient at one doping is where the Fermi level would lie over 0.5 eV beyond the gap, which wasn't calculated."]}, "run_times": {"this_property": ["r²SCAN+SOC single point with band energies, 4 runs (28 atoms, 30 k-points): from 57 s (bands at 5 k-points) to 3.7 min (bands at 90 k-points) on 16 vCPUs (AMD EPYC), summing to 7.6 min.", "r²SCAN+SOC single point with band energies, 2 runs (28 atoms, 30 k-points): 8.5 min (bands at 115 k-points) and 11 min (bands at 116 k-points) on 16 vCPUs (Intel Xeon).", "BoltzTraP2, band interpolation and Boltzmann transport, 3 runs (28 atoms, 30 bands): from 33 s to 58 s (both of those: 312 irreducible k-points) on 4 vCPUs (Intel Xeon), summing to 2.3 min.", "BoltzTraP2, band interpolation and search for valleys (28 atoms, 30 bands, 87 irreducible k-points): 8 s on 4 vCPUs (AMD EPYC).", "Together these used 7.4 vCPU-hours."]}}